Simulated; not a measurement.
{"material": "amorphous As₁₄Se₈₆", "nominal_atomic_percent": {"As": 14.0, "Se": 86.0}, "how_its_cells_were_made": "A learned potential (a NEP) cooled 6 melts of about 100 atoms (starting temperature 1200 K) at 0.7 K/ps, under 0.3 GPa, and another, PET-MAD, annealed them. VASP, in r²SCAN+rVV10 without spin, then relaxed each glass's atoms and volume at 0 K. The melts were cooled under a load, which was chosen to bring six trial glasses near their measured densities. So fast a quench leaves more disorder than a real glass has, and the composition may really crystallise or unmix.", "cell": "Number 2 of 6. One cell's values scatter about the glass's.", "atoms_in_the_cell": {"As": 14, "Se": 86}, "structure": {"method": "A learned potential's quench, last relaxed in r²SCAN+rVV10 by our DFT code.", "cubic_cell_side_angstrom": 14.499, "positions_angstrom": {"As": [[2.91, 4.97, 3.29], [0.13, 6.2, 1.55], [0.24, 11.47, 13.88], [7.29, 11.18, 12.99], [2.36, 9.99, 11.19], [6.21, 8.26, 1.04], [14.03, 0.98, 14.4], [2.06, 3.33, 8.83], [5.87, 1.48, 6.49], [7.84, 4.81, 0.66], [6.59, 3.13, 3.3], [14.49, 2.75, 11.41], [10.57, 10.3, 11.15], [12.01, 5.13, 11.24]], "Se": [[8.35, 13.69, 0.95], [4.44, 6.74, 12.93], [11.34, 2.8, 10.98], [9.44, 13.2, 2.93], [6.09, 0.73, 12.8], [11.57, 7.35, 4.27], [12.03, 5.02, 4.01], [8.21, 7.17, 0.3], [5.74, 4.96, 1.86], [9.54, 7.38, 5.49], [3.1, 5.13, 14.0], [13.53, 8.37, 1.6], [9.33, 9.9, 13.16], [7.33, 13.86, 8.44], [6.96, 10.55, 0.86], [10.23, 6.14, 12.49], [8.89, 3.17, 6.03], [5.25, 9.78, 8.19], [5.82, 9.56, 11.93], [8.65, 10.9, 9.82], [14.26, 0.44, 12.07], [6.15, 14.1, 1.82], [9.13, 13.77, 10.04], [14.19, 9.96, 6.64], [2.25, 12.34, 10.69], [0.03, 14.46, 3.66], [7.81, 6.58, 4.1], [7.06, 8.22, 7.91], [4.8, 0.6, 10.84], [0.85, 5.71, 13.71], [1.58, 10.1, 0.89], [4.29, 6.4, 10.59], [12.21, 1.32, 6.23], [9.58, 10.76, 3.1], [3.4, 12.11, 3.14], [2.42, 7.77, 5.79], [11.27, 1.65, 3.04], [3.89, 10.52, 13.0], [11.74, 12.09, 7.95], [7.88, 2.21, 12.41], [13.53, 8.88, 8.56], [5.56, 13.15, 9.76], [5.86, 1.89, 1.37], [13.99, 4.53, 5.2], [10.17, 2.84, 8.92], [2.1, 7.1, 2.51], [12.32, 14.0, 3.1], [12.54, 11.0, 0.27], [4.69, 2.85, 4.74], [4.93, 10.42, 5.98], [2.94, 1.2, 7.96], [11.35, 10.73, 4.57], [11.74, 7.74, 13.31], [6.48, 8.42, 3.49], [11.01, 6.1, 9.26], [6.98, 4.33, 12.93], [2.81, 14.5, 0.28], [6.32, 12.21, 5.32], [7.36, 4.62, 7.0], [8.14, 8.48, 9.94], [0.84, 3.64, 3.5], [14.26, 2.59, 9.04], [1.32, 11.07, 3.01], [1.8, 1.64, 5.98], [11.37, 7.54, 1.19], [7.86, 1.11, 5.19], [10.79, 14.22, 8.32], [11.49, 4.41, 7.74], [12.76, 3.06, 14.46], [2.36, 7.6, 8.12], [5.11, 4.26, 9.99], [0.55, 12.6, 9.09], [3.21, 14.4, 2.66], [0.21, 6.79, 8.57], [14.18, 0.24, 6.11], [3.63, 5.73, 5.44], [10.79, 2.02, 0.76], [11.5, 12.91, 13.83], [4.75, 13.94, 5.76], [7.4, 4.22, 9.37], [1.45, 11.49, 7.22], [0.31, 9.59, 12.37], [2.4, 3.1, 11.17], [1.69, 2.04, 0.26], [10.26, 10.75, 6.73], [11.65, 12.51, 11.53]]}}, "density": {"method": "The volume that VASP's r²SCAN+rVV10 gave after the learned potential's quench.", "known_error": "It was about 4% under the measured density in 32 chalcogenide glasses and films.", "g_per_cm3": 4.27}, "thermal_conductivity": {"method": "Calculated by the harmonic theory of Allen and Feldman, in r²SCAN+rVV10 without spin, by our plane-wave PAW DFT code. That relaxed the cell's atoms again at its volume, to 0.003 eV/Å, and found its force constants by perturbation theory, at 300 eV and Γ. They were interpolated to 4×4×4 wavevectors, with the long-ranged forces of the Born charges. A mode's diffusivity sums its couplings to the others by the heat flux, and we gave that sum's delta function a Gaussian's standard deviation of 0.35 meV, which is four spacings of the lower half of the modes. The modes have Bose–Einstein statistics, and the structure is frozen at every temperature. Anharmonicity, the long free paths of sound waves, any electrons' heat and a film's interfaces are left out.", "known_error": "It usually reads low, and it failed its check on changes. For about 35 chalcogenide glasses and films at room temperature, it gave a median of about 0.75 of the measured value, and 0.6 to 1.15 for eight in ten. Most bulk selenides read about 0.7, as did Ge₂Sb₂Te₅, the best-measured film, while one laboratory's films and two Te-rich glasses mostly read high. It followed the changes among bulk Ge–Ga–Se glasses, but among like tellurides it did worse than assuming none. Other temperatures are unchecked, and many such glasses soften or crystallise below 600 K.", "cautions": ["Some of these results are doubtful; see the notes after them."], "at_300_k_w_per_m_k": 0.138, "along_x_y_and_z_at_300_k_w_per_m_k": [0.143, 0.122, 0.15], "by_temperature_w_per_m_k": {"100 K": 0.128, "150 K": 0.134, "200 K": 0.136, "250 K": 0.138, "300 K": 0.138, "400 K": 0.139, "500 K": 0.14, "600 K": 0.14}, "notes_on_the_results": {"cautions": ["In this cell, some interpolated modes away from Γ are imaginary, and are left out."]}}, "dielectric_response": {"method": "Perturbation theory in r²SCAN+rVV10 by our DFT code, on one shifted k-point, with the ions' part from the harmonic modes at Γ. One soft mode can dominate that part in a cell.", "known_error": "These weren't checked against measurements, and defect levels in a quenched cell's gap can inflate them. In 99 chalcogenide cells the electronic constant was a median 6% above that of a method in VASP, and the static one 9%. In this cell, the program warned that the k-points may be too few for this response.", "electronic_dielectric_constant": 7.95, "static_dielectric_constant": 10.6, "mean_born_charges_e": {"As": 1.64, "Se": -0.27}}, "run_times": ["r²SCAN+rVV10 relaxation, perturbation theory with a field and Allen–Feldman sums in our DFT code (100 atoms): 1,160 s on 16 vCPUs (AMD EPYC)."]}